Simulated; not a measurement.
{"formula": "EuCuP", "space_group": "P6_3/mmc", "property": "Mössbauer parameters", "of": {"nucleus": "151Eu"}, "method": {"name": "r²SCAN", "program": "dft", "known_error": "In our tests its isomer shifts missed 26 measured ones by 1.3 mm/s on average, of a range of 14."}, "notes": ["The parameters are for atoms at rest. Velocities are for the γ ray of 21.54 keV. The coupling is eQVzz, for the ground level's tabulated quadrupole moment Q of +903 mb (Stone, IAEA, INDC(NDS)-0833, 2021).", "The isomer shift is against EuF₃, from the density at the nucleus by a straight line that is fitted to the measured shifts of 26 sites. It spreads the shifts of Eu(II) about half as widely again as they are measured. For Eu(III) it has held only in oxides and a fluoride. Beside Cl and Br, r²SCAN left that ion partly divalent, and its shift 4 mm/s too low. We haven't compared this nucleus's calculated couplings with measured ones.", "Spin–orbit coupling is left out, which can move the gradients at and beside Eu. In our tests it moved some heavy elements' by next to nothing, and Bi's in Bi₂Se₃ by over half.", "The gradients are those of the magnetic state, whose order, uneven filling of the orbitals or slight distortion can give a site a gradient or an asymmetry that the structure's symmetry forbids.", "In a metal, Eu that is really trivalent or of intermediate valence can come out too nearly divalent, with a shift that is several mm/s too low.", "The remaining notes are on the crystal's structure and ground state.", "r²SCAN puts Eu's filled 4f levels too high, which narrows the gap of a compound of divalent Eu or closes it, and its volume can be 5% too small.", "r²SCAN can choose the wrong magnetic order in a metal."], "structure": {"cell": {"a": 4.032, "c": 8.267}, "sites": [["Eu", "2a", 0, 0, 0], ["Cu", "2c", "1/3", "2/3", 0.25], ["P", "2d", "1/3", "2/3", 0.75]], "relaxed_in": "r²SCAN", "starting_structure": "a calculated one from the Materials Project"}, "values": {"sites": {"Eu": {"isomer_shift_mm_per_s": -8.7, "quadrupole_coupling_mm_per_s": -5.68, "Vzz_1e21_V_per_m2": -4.52, "asymmetry": 0, "Vzz_axis": "along c"}}}, "ground_state": {"method": "r²SCAN", "program": "dft", "energy_above_hull_meV_per_atom": 0, "magnetic_order": "ferromagnetic"}, "notes_on_the_results": {"notes": ["No hyperfine field is given, since in our tests at Eu and Gd its contact part was 3 to 8 times the whole measured field."]}, "run_times": {"this_property": ["r²SCAN single point with electric field gradients, 2 runs (6 atoms, spin-polarised): 26 s (2,048 k-points) and 44 s (4,000 k-points) on 16 vCPUs (AMD EPYC)."]}}